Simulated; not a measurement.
{"step": "SiCH3* + H* → CH4* + Si*", "face": "TaSi₂(10-12)", "about": "Part of a network of reactions for the thermal atomic layer deposition of TaSi2 on itself. The slab was cut from the crystal at rev-vdW-DF2's lattice (a = 4.800, c = 6.586 Å), and is 7.6 Å thick, with its lowest 52% of atoms held and Si outermost. In rev-vdW-DF2 it had the lowest surface energy of 24 endings of 6 low-index faces that aren't polar, each in its smallest cell, at chemical potentials midway between those of the film's equilibria with its two neighbouring solids. In rev-vdW-DF2's tests of this slab with Cl, CO and an adatom, a finer k-mesh than the energies' moved an energy of adsorption by up to 0.009 eV (0.6%), a wider cell (where the site was the same) by 0.01 eV (0.7%), and more held layers by 0.06 eV (3.8%), where the percentages are of those energies' mean size.", "method": "Plane-wave PAW DFT in our DFT code. rev-vdW-DF2 made the structures and vibrations, from starts that learned potentials proposed, and r²SCAN+rVV10, optB88-vdW and RPBE are single points on those structures. optB88-vdW is close kin to rev-vdW-DF2, so their agreement shows little, and RPBE has no dispersion, so it binds large fragments too weakly. A star marks what is adsorbed. Each fragment is alone in its cell on a clean face, where a film that grows is crowded and rough. Energies are electronic, with no zero-point energy unless they say so. The slab is Ta27Si60, with its lowest 45 atoms held, in a cell of 1.53 nm² by 25 Å, with a dipole correction. Its k-mesh is 2×2 shifted for structures and 3×3 shifted for energies, which are extrapolated from a Gaussian smearing of 0.2 eV. Each energy had a search for lower electronic states. rev-vdW-DF2's also tested for a magnet, and the other methods have spin only where it found one. Wavenumbers are with the slab held still, so by the reduced mass the stretch of a bond to one of its atoms is too low, by up to about half where that atom is much the lighter. Reactants and products are each at their lowest found, and apart, from runs that aren't among those timed here. Atoms count as bonded within 1.22 times the sum of their covalent radii plus 0.1 Å, and hollows of different stacking aren't told apart.", "search": "The learned potential PET-MAD began 18 scans and 40 guesses with the bonds half made, and refined the lowest, which it also tried at 24 other places. Another learned potential climbed from 32 copies of the lowest tops. DFT tried 3 of the lowest paths, and a lower one may exist. Moves between sites and conformers are taken to be faster than the step. One calculator jumped between all these structures, which is the likely cause of any warning on its trajectory's energy.", "known_errors": ["Against 15 barriers of small molecules on Ru, Rh, Ir and NiAl, derived from measurements (three are those of functionals that match molecular beams, one of them RPBE), the mean absolute error was 0.41 eV (46% of the mean size) in rev-vdW-DF2, 0.50 (55%) in r²SCAN+rVV10, 0.35 (39%) in optB88-vdW and 0.16 (18%) in RPBE. On average rev-vdW-DF2 put the 7 from the gas 0.56 eV (77%) too low, the 5 splittings on the surface 0.29 eV (31%) too low and the 3 recombinations 0.28 eV (22%) too high. In rev-vdW-DF2, 29 differences between them of over 0.2 eV (0.87 on average) were 58% off, and 86% had the right sign. So rev-vdW-DF2 missed our pass mark (0.2 eV and 25%, with differences under 50% off and 85% right in sign). RPBE met it. Trends between faces are barely tested. No measured case had a halogen, a precursor or a large ligand, or was on Mo or a silicide.", "A random 162 steps were searched again on PET-MAD alone, about three times as hard and from another seed. In rev-vdW-DF2 its top was over 0.1 eV lower (about 14% of a typical barrier) in 24, and that much higher in 11. Only 10 of the lower ones were converged saddles that lead to the products, and those were at most 0.5 eV lower.", "As a test of the program alone, VASP made r²SCAN+rVV10 single points on the same structures for 1099 steps of smaller fragments without spin. Its barriers differed from our DFT code's by a mean 0.004 eV (0.6% of their mean size), and by at most 0.03."], "outcome": "The top is a saddle that was converged on DFT's forces, with a negative curvature along its mode. DFT relaxations from its two sides gave the structures before and after it. Those could stop at 0.05 eV/Å, so either may be a shelf and no true minimum.", "top_above_the_reactants_eV": {"rev-vdW-DF2": 2.23, "r²SCAN+rVV10": 2.38, "optB88-vdW": 2.28, "RPBE": 2.12, "range": "0.26 eV, 12% of their mean size (0.15 eV without RPBE)"}, "reaction_energy_eV": {"rev-vdW-DF2": 0.45, "r²SCAN+rVV10": 0.62, "optB88-vdW": 0.3, "RPBE": 0.17, "range": "0.45 eV, 117% of their mean size (0.32 eV without RPBE)", "signs": "agree"}, "rates": {"about": "By transition-state theory, at kT/h over the highest in free energy of the top and the two sides, with no tunnelling, diffusion or count of equivalent paths. Where two fragments meet, a constant is per site, and is to be multiplied by both coverages. The adsorbate's atoms vibrate harmonically on a rigid slab, with imaginary modes and those under 50 cm⁻¹ raised to that, which understates the entropy of what is loosely bound.", "°C": [200, 300, 400], "forward": {"rev-vdW-DF2_zero_point_change_to_the_top_eV": -0.06, "rev-vdW-DF2_prefactor_over_the_top_at_300_°C_per_s": "2.0e+13", "log10_rate_constant_per_s": {"rev-vdW-DF2": [-9.9, -5.8, -2.9], "r²SCAN+rVV10": [-11.5, -7.1, -4.1], "optB88-vdW": [-10.4, -6.2, -3.2], "RPBE": [-8.8, -4.9, -2.1], "range": [2.7, 2.2, 2.0], "range_without_RPBE": [1.6, 1.3, 1.2]}}, "backward": {"rev-vdW-DF2_zero_point_change_to_the_top_eV": -0.13, "rev-vdW-DF2_prefactor_over_the_top_at_300_°C_per_s": "1.1e+11", "log10_rate_constant_per_s": {"rev-vdW-DF2": [-6.5, -3.5, -1.3], "r²SCAN+rVV10": [-6.4, -3.4, -1.2], "optB88-vdW": [-8.6, -5.2, -2.8], "RPBE": [-8.4, -5.0, -2.7], "range": [2.2, 1.8, 1.6], "range_without_RPBE": [2.2, 1.8, 1.6]}}}, "in_rev-vdW-DF2": {"apart": {"SiCH3*": "Si to 2 Si and 2 Ta", "H*": "H to 1 Si and 1 Ta", "CH4*": "no bond to the slab", "Si*": "Si to 3 Si and 1 Ta"}, "along_the_path": {"before": {"eV_against_the_top_on_the_structures_mesh": -1.99, "parting_C1–Si5_Å": 1.89, "forming_C1–H6_Å": 4.4, "bonded": "Si to 2 Si and 2 Ta; H to 1 Si and 1 Ta"}, "top": {"eV_against_the_top_on_the_structures_mesh": 0.0, "parting_C1–Si5_Å": 2.18, "forming_C1–H6_Å": 1.37, "bonded": "Si to 1 Si and 2 Ta"}, "after": {"eV_against_the_top_on_the_structures_mesh": -1.44, "parting_C1–Si5_Å": 4.71, "forming_C1–H6_Å": 1.1, "bonded": "Si to 1 Si and 2 Ta"}}, "at_the_top": {"bonds_to_the_slab_Å": {"Si5–Si(s)": [2.44], "Si5–Ta(s)": [2.55, 2.58]}, "own_bonds_Å": {"C1–H2": 1.1, "C1–H3": 1.1, "C1–H4": 1.1, "C1–Si5": 2.18, "C1–H6": 1.37, "Si5–H6": 1.77}, "bader_charge_e": -0.07, "bader_charges_e": {"C1": -0.39, "H2": 0.07, "H3": 0.06, "H4": 0.06, "Si5": 0.18, "H6": -0.05}, "work_function_eV": {"clean": 4.94, "with_it": 4.28}, "d_band_centre_of_the_bonded_atoms_when_clean_eV": 0.62, "largest_move_of_a_slab_atom_Å": 0.1, "wavenumbers_cm-1": "1230i 67i 73 109 172 255 269 425 508 848 946 1143 1380 1419 1463 2923 2987 3049", "structure_Å": "C1 0.00 0.00 2.92; H2 -0.97 -0.42 3.24; H3 0.79 -0.51 3.48; H4 -0.03 1.08 3.13; Si5 -0.45 -0.70 0.90; H6 0.79 0.19 1.81; Ta(s) -0.76 0.76 -1.20; Ta(s) 0.69 -2.24 -0.78; Si(s) 1.65 0.22 0.06"}}, "run_times": ["a search for a fragment's poses with the learned potential PET-MAD (92 atoms): 152 s on 16 vCPUs (AMD EPYC).", "a search for a step's saddles with the learned potential PET-MAD (93 atoms): 2,199 s on 16 vCPUs (AMD EPYC).", "rev-vdW-DF2 search for a saddle and its ends in our DFT code, with the learned potential PET-MAD choosing the steps, 2 runs (93 atoms): 1,081 to 3,380 s each on 16 vCPUs (AMD EPYC, Intel Xeon).", "rev-vdW-DF2 relaxation of a slab in our DFT code (87 atoms): 36 s on 16 vCPUs (AMD EPYC).", "rev-vdW-DF2 single point on a slab in our DFT code, with a search for lower electronic states, 3 runs (87 to 93 atoms): 24 to 328 s each on 16 vCPUs (AMD EPYC).", "r²SCAN+rVV10 single point on a slab in our DFT code, with a search for lower electronic states, 2 runs (87 to 93 atoms): 135 to 502 s each on 16 vCPUs (AMD EPYC, Intel Xeon).", "optB88-vdW single point on a slab in our DFT code, with a search for lower electronic states, 2 runs (87 to 93 atoms): 43 to 65 s each on 16 vCPUs (AMD EPYC).", "RPBE single point on a slab in our DFT code, with a search for lower electronic states, 2 runs (87 to 93 atoms): 48 to 282 s each on 16 vCPUs (AMD EPYC, Intel Xeon).", "searches for saddles and their ends with a learned potential, and not DFT (93 atoms): 10 s on one shared H100.", "rev-vdW-DF2 force constants of an adsorbate by finite differences in our DFT code (93 atoms): 788 s on 16 vCPUs (AMD EPYC)."]}